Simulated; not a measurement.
{"formula": "TlInCl2", "space_group": "P4mm", "property": "refractive index and optical absorption", "method": {"name": "r²SCAN+rVV10 by independent particles, moved to HSE06's gap, without excitons, local fields, phonons or spin–orbit coupling", "program": "dft", "known_error": "In our tests on 54 crystals with direct gaps over 1.2 eV, it missed the refractive index measured below the gap by 3% on average, while Abbe numbers were about a quarter too high, and absorption near the edge was often only half the measured."}, "notes": ["Local fields would lower the index and the absorption most for light polarised perpendicular to its layers. In our tests on four layered semiconductors, that index less the one within the layers was 0.2 to 0.6 too high, so a large birefringence may be half the real one, and a small one many times too small or of the wrong sign.", "The onsets share the error of HSE06's gap. In our tests on ten halides of Tl or Pb, HSE06 without spin–orbit coupling missed the measured gap by 0.3 eV on average, either way.", "In our tests on five halides of Tl or Pb, HSE06's gap with the coupling was 0.4 to 1.0 eV narrower than the measured one.", "Coordinates of k are in the reciprocal axes of the conventional cell.", "The remaining notes are on the crystal's structure and ground state.", "Without spin–orbit coupling, the gap in r²SCAN+rVV10 of a halide of Tl or Pb is typically about 10% too narrow.", "With spin–orbit coupling a gap in r²SCAN+rVV10 is usually too narrow, so it needn't be nearer the real one than the gap without."], "caution": "Some of these results are doubtful; see the notes after them.", "structure": {"cell": {"a": 4.242, "c": 6.58}, "sites": [["Tl", "1a", 0, 0, 0], ["In", "1b", 0.5, 0.5, 0.4384], ["Cl", "1a", 0, 0, 0.5377], ["Cl", "1b", 0.5, 0.5, 0.854]], "relaxed_in": "r²SCAN+rVV10", "starting_structure": "a calculated one from the Alexandria database"}, "values": {"refractive_index_at_long_wavelengths": 2.28, "electronic_permittivity": 5.22, "refractive_index_at_589_nm": 2.47, "refractive_index_at_589_nm_by_polarisation": {"across c": 2.47, "along c": 2.48}, "birefringence_at_long_wavelengths": 0.008, "birefringence_at_589_nm": 0.008, "abbe_number": 6.8, "onset_of_direct_absorption_at_1_per_μm_eV": 2.76, "onset_above_band_gap_eV": 0.01, "onset_of_direct_absorption_at_10_per_μm_eV": 2.97, "direct_absorption_at_589_nm_per_μm": 0, "efficiency_of_an_ideal_solar_cell_0.5_μm_thick_by_direct_absorption_percent": 7.5}, "ground_state": {"method": "r²SCAN+rVV10", "program": "dft", "energy_above_hull_meV_per_atom": 47, "magnetic_order": "none"}, "notes_on_the_results": {"notes": ["Every transition is moved up by 0.37 eV, which makes the least direct gap 2.76 eV, as in HSE06. That is also its band gap, to within 0.02 eV.", "The transition across r²SCAN+rVV10's least direct gap, at a point near k = (0.39, 0.01, 0.5), is allowed: its Kane energy 2|p|²/m is 2.19 eV, as a mean over polarisations (2.6 across c and 1.4 along c).", "The polarisations' onsets lie close together: their spread, from where one reaches 1 per μm to where all do, is 0.01 eV.", "Up to 10 eV, the mean ε₂, smoothed by 0.1 eV, has peaks of 7.8 at 5.8 eV, 7.2 at 6.7 eV and 4.7 at 7.8 eV.", "Sunlight (AM1.5G) offers 3.5 mA/cm² above the band gap of 2.75 eV, of which a film 500 nm thick on a mirror, with no reflection at its front, absorbs 3.3. With only the radiative loss of a perfect absorber with that gap, a film's efficiency would be 7.5%.", "Spin–orbit coupling, which is left out, narrows the least direct gap by 0.25 eV, and may move the onsets by as much. The Abbe number would be lower, with the edge so near to blue light.", "The remaining notes are on the crystal's structure and ground state.", "The crystal's relaxation moved far from the starting structure.", "Another structure of this formula, one from Alexandria in space group Amm2, lies 21 meV per atom below the crystal."]}, "run_times": {"this_property": ["HSE06 single point with band energies (4 atoms, 72 k-points, bands at 7 k-points): 9 s on 16 vCPUs (Intel Xeon).", "r²SCAN+rVV10 single point with independent-particle optics (4 atoms, 150 k-points, 75-point k-mesh for the optics, 42 bands, k·p interpolation between the k-points): 16 s on 4 vCPUs (Intel Xeon).", "r²SCAN+rVV10 single point with independent-particle optics (4 atoms, 150 k-points, 1 k-point for the optics, 9 empty bands): 16 s on 4 vCPUs (Intel Xeon).", "Together these used 4.5 vCPU-minutes."]}}